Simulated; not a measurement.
{"formula": "Mg2GeSe4", "space_group": "I-42m", "property": "refractive index and optical absorption", "method": {"name": "r²SCAN+rVV10 by independent particles, moved to HSE06's gap, without excitons, local fields, phonons or spin–orbit coupling", "program": "dft", "known_error": "In our tests on 54 crystals with direct gaps over 1.2 eV, it missed the refractive index measured below the gap by 3% on average, while Abbe numbers were about a quarter too high, and absorption near the edge was often only half the measured."}, "notes": ["Local fields would lower the index and the absorption most for light polarised perpendicular to its layers. In our tests on four layered semiconductors, that index less the one within the layers was 0.2 to 0.6 too high, so a large birefringence may be half the real one, and a small one many times too small or of the wrong sign.", "The onsets share the error of HSE06's gap. In our tests on 150 semiconductors to which it gave 1 to 4 eV, HSE06 missed the measured gap by 0.3 eV on average, and was up to about 1 eV too narrow in ionic ones.", "Coordinates of k are in the reciprocal axes of the conventional cell.", "The remaining notes are on the crystal's structure and ground state.", "The gap in r²SCAN+rVV10 is typically 20 to 30% too narrow, by our tests."], "caution": "The crystal's structure or ground state is in some doubt; see the notes after the results.", "structure": {"cell": {"a": 6.433, "c": 8.882}, "sites": [["Mg", "4c", 0, 0.5, 0], ["Ge", "2a", 0, 0, 0], ["Se", "8i", 0.2207, 0.2207, 0.1411]], "relaxed_in": "r²SCAN+rVV10", "starting_structure": "a calculated one from the Alexandria database"}, "values": {"refractive_index_at_long_wavelengths": 2.32, "electronic_permittivity": 5.37, "refractive_index_at_589_nm": 2.44, "refractive_index_at_589_nm_by_polarisation": {"across c": 2.47, "along c": 2.38}, "birefringence_at_long_wavelengths": 0.088, "birefringence_at_589_nm": 0.093, "abbe_number": 14, "onset_of_direct_absorption_at_1_per_μm_eV": 3.45, "onset_above_band_gap_eV": 0.83, "onset_of_direct_absorption_at_10_per_μm_eV": 3.75, "direct_absorption_at_589_nm_per_μm": 0, "efficiency_of_an_ideal_solar_cell_0.5_μm_thick_by_direct_absorption_percent": 1.2}, "ground_state": {"method": "r²SCAN+rVV10", "program": "dft", "energy_above_hull_meV_per_atom": 88, "magnetic_order": "none"}, "notes_on_the_results": {"notes": ["Every transition is moved up by 0.61 eV, which makes the least direct gap 3.19 eV, as in HSE06. The band gap in HSE06 is 2.62 eV, and without phonons nothing is absorbed between the two.", "The transition across r²SCAN+rVV10's least direct gap, at the zone-boundary point k = (0, 0, 1), is forbidden or nearly so: its Kane energy 2|p|²/m is under 0.01 eV. The first transition at that point whose mean Kane energy is 1 eV or more lies 1.66 eV higher.", "Some polarisation reaches 1 per μm at 3.40 eV, and at 3.55 eV all of them do, a spread of 0.15 eV. By axis, it is first reached at 3.55 eV across c and 3.40 eV along c.", "Up to 10 eV, the mean ε₂, smoothed by 0.1 eV, has peaks of 4.9 at 4.5 eV, 9.7 at 6.2 eV and 9.3 at 6.9 eV.", "Sunlight (AM1.5G) offers 4.8 mA/cm² above the band gap of 2.62 eV, of which a film 500 nm thick on a mirror, with no reflection at its front, absorbs 0.6 by direct transitions. With only the radiative loss of a perfect absorber with that gap, a film's efficiency would be 1.2%. With so indirect a gap a real film also absorbs with a phonon's help, as silicon does, and could be far more efficient.", "The remaining notes are on the crystal's structure and ground state.", "The crystal lies 88 meV per atom above another structure of this formula, one from the Materials Project in space group Pnma."]}, "run_times": {"this_property": ["HSE06 single point with band energies (7 atoms, 75 k-points, bands at 4 k-points): 41 s on 16 vCPUs (Intel Xeon).", "r²SCAN+rVV10 single point with independent-particle optics (7 atoms, 5×5×5 k-mesh, 83 bands, k·p interpolation between the k-points): 47 s on 4 vCPUs (Intel Xeon).", "r²SCAN+rVV10 single point with independent-particle optics (7 atoms, 5×5×5 k-mesh, 1 k-point for the optics, 15 empty bands): 14 s on 4 vCPUs (AMD EPYC).", "Together these used 15 vCPU-minutes."]}}